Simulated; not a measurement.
{"formula": "Sc2Co2Sn2C", "space_group": "C2/m", "property": "Bader charges", "method": {"name": "r²SCAN, with Bader's analysis of the density", "program": "our DFT code", "known_error": "In our tests on over 100 crystals, our DFT code's and VASP's mean charges of an element differed by 0.01 e in the median, and by about 0.3 e at most, in perchlorates, where our DFT code's match a calculation with all the electrons."}, "notes": ["A Bader charge is not an oxidation state: in a salt it's usually smaller, and in an alloy it also counts how the atoms share the space.", "Our own script averages the atoms' charges, and gives any maximum of the density on a bond between two like atoms of a non-metal or metalloid to those atoms.", "Electrons between the atoms, as in an electride, count as an atom's unless the density has a maximum there.", "The values leave out spin–orbit coupling.", "The remaining notes are on the crystal's structure and ground state.", "r²SCAN puts the magnetic metals Cr, Fe and Co too low in energy beside many of their compounds, so one that has been made can seem unstable, most of all where that element is among its competing phases. r²SCAN puts grey tin, the reference for Sn, about 0.1 eV per atom too far below white tin, the metal (against the real difference in Mehl et al., arXiv:2010.07168). So a metal's formation energy can be about 0.1 eV too high for each Sn atom, as our fit to measured intermetallics also finds, with a wide scatter. That changes its energy above the hull only where elemental Sn is a competing phase.", "r²SCAN can give a metal moments that are too large, or that the real one lacks, and can choose the wrong order."], "values": {"mean_charges_e": {"Sc": 1.59, "Co": -0.2, "Sn": -0.61, "C": -1.56}, "mean_basin_volumes_Å3": {"Sc": 11.3, "Co": 13.7, "Sn": 26.7, "C": 13.2}}, "structure": {"cell": {"a": 10.921, "b": 3.561, "c": 7.174, "beta": 123.3}, "sites": [["Sc", "4i", 0.4588, 0, 0.7553], ["Co", "4i", 0.1773, 0, 0.0448], ["Sn", "4i", 0.1609, 0, 0.6696], ["C", "2a", 0, 0, 0]], "relaxed_in": "r²SCAN", "starting_structure": "a calculated one from the Alexandria database"}, "ground_state": {"method": "r²SCAN", "program": "our DFT code", "energy_above_hull_meV_per_atom": 105, "magnetic_order": "antiferromagnetic"}, "run_times": {"this_property": ["Our DFT code, r²SCAN single point with Bader charges (14 atoms, 480 k-points, spin-polarised): 3.2 min on 16 vCPUs (Intel Xeon)."]}}